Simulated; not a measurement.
{"formula": "Co0.25Mg0.75F2", "space_group": "P4_2/mnm", "property": "random alloy", "of": {"alloy": "Co1-xMgxF2", "x": 0.75}, "method": {"name": "r²SCAN+U (U = 2.3 eV on Co) on a special quasirandom cell of 60 atoms, at 0 K and without the entropy of mixing; the gap is HSE06's without spin–orbit coupling, from that cell's highest filled level to its lowest empty one", "program": "The DFT code, and icet 4.0 for the arrangement", "known_error": "In our tests on 44 magnetic insulators of 3d metals, HSE06 missed the measured gap, mostly an edge of absorption, by 0.7 eV on average, and was usually too wide."}, "notes": ["The gap is that of one small arrangement, whose outermost levels may lie on a few atoms, so it can differ in a larger cell.", "r²SCAN+U can choose the wrong magnetic order for an end member, or give one to a crystal that really has none.", "The distances are means over each shared site's 6 nearest atoms.", "The formation energy is relative to hcp Mg, Co's fitted energy and F₂'s fitted energy."], "structure": {"cell": {"a": 4.644, "c": 3.08}, "sites": [[{"Co": 0.25, "Mg": 0.75}, "2a", 0, 0, 0], ["F", "4f", 0.3031, 0.3031, 0]], "relaxed_in": "r²SCAN+U", "starting_structure": "one between the relaxed CoF2 and MgF2, both begun in the structure of CoF2, which is a measured one from the Crystallography Open Database"}, "values": {"band_gap_eV": 5.15, "mixing_energy_meV_per_atom": 2.1, "interaction_parameter_eV_per_shared_site": 0.034, "formation_energy_eV_per_atom": -3.476, "net_spin_moment_μB_per_atom": null, "mean_sizes_of_spin_moments_in_atomic_spheres_μB": {"Co": 2.64}, "density_g_per_cm3": 3.55, "volume_Å3_per_atom": 11.07, "volume_above_vegards_law_percent": 0.2, "mean_nearest_neighbour_distances_Å": {"Co–F": 2.04, "Mg–F": 1.99}}, "ground_state": {"method": "r²SCAN+U", "program": "dft", "energy_above_hull_meV_per_atom": 2}, "notes_on_the_results": {"notes": ["The cell's spins were started in the antiferromagnetic order that was found for CoF2, with its ions' orbitals filled as in the end members. No other start was tried, so a lower state may exist, and a real alloy's spins may be disordered. The mixing energy is taken from each end member's own lowest state, which for MgF2 has no moments.", "The cell's net moment of 0.05 μB per atom doesn't count as a value, since it depends on how this one arrangement shares the atoms between the two directions of spin.", "The structure is the supercell's average, in CoF2's symmetry, and the atoms lie up to 0.07 Å from its sites. A learned potential took the relaxation's first steps, and DFT finished it."]}, "run_times": {"this_property": ["r²SCAN+U single point, 18 runs: from 4 s (6 atoms, 175 k-points, spin-polarised) to 16 s (24 atoms, 32 k-points, spin-polarised, light settings) on 4 vCPUs (AMD EPYC), summing to 2.4 min.", "r²SCAN+U search for the lowest filling of the orbitals, 2 runs (6 atoms, 45 k-points, spin-polarised, light settings): 4 to 23 s each on 4 vCPUs (AMD EPYC).", "r²SCAN+U relaxation (6 atoms, 175 k-points, spin-polarised, 5 steps): 8 s on 4 vCPUs (AMD EPYC).", "r²SCAN+U relaxation (6 atoms, 512 k-points, spin-polarised, 5 steps): 11 s on 16 vCPUs (AMD EPYC).", "r²SCAN+U single point with band energies, 2 runs (6 atoms, 512 k-points, spin-polarised): 11 s (bands at 48 k-points) and 17 s (bands at 166 k-points) on 4 vCPUs (AMD EPYC).", "The learned potential PET-MAD, first guess at the structure, which DFT may not use (6 atoms): 11 s on 4 vCPUs (Intel Xeon).", "r²SCAN single point, 3 runs (6 atoms): from 5 s (128 k-points, spin-polarised) to 6 s (175 k-points, spin-polarised) on 4 vCPUs (AMD EPYC), summing to 16 s.", "r²SCAN relaxation, 3 runs (6 atoms): from 4 s (90 k-points, 2 steps) to 9 s (72 k-points, 7 steps) on 4 vCPUs (AMD EPYC), summing to 19 s.", "r²SCAN single point with band energies, 2 runs (6 atoms, 588 k-points): 5 s (bands at 3 k-points) and 6 s (bands at 108 k-points) on 4 vCPUs (AMD EPYC).", "The learned potential PET-OMat, relaxations of the shaken end members, with the choice of their supercell (60 atoms): 23 s on 4 vCPUs (AMD EPYC).", "icet and the learned potential PET-OMat, search for a special quasirandom structure, and its relaxation to start DFT from (60 atoms): 32 s on 4 vCPUs (AMD EPYC).", "r²SCAN+U relaxation (60 atoms, 18 k-points, spin-polarised, 4 steps): 1.7 min on 16 vCPUs (AMD EPYC).", "r²SCAN+U single point (60 atoms, 60 k-points, spin-polarised): 4.2 min on 16 vCPUs (AMD EPYC).", "r²SCAN+U single point with band energies, 2 runs (60 atoms, 60 k-points, spin-polarised): 5.2 min (bands at 53 k-points) and 6.6 min (bands at 96 k-points) on 16 vCPUs (AMD EPYC).", "HSE06 single point with band energies (60 atoms, 8 k-points, bands at 3 k-points, spin-polarised): 2.9 min on 32 vCPUs (AMD EPYC).", "Together these used 6.7 vCPU-hours.", "Its runs, timed or not, include those on its pure end members."]}}